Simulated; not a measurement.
{"formula": "Sr2Sb", "space_group": "I4/mmm", "property": "Seebeck coefficient against doping and temperature", "of": {"carriers": "holes"}, "method": {"name": "Boltzmann equation at a constant relaxation time, on HSE06's bands with spin–orbit coupling, as our own script fitted them to its levels and r²SCAN's", "program": "The DFT code and BoltzTraP2 26.3.1", "known_error": "In our tests on five undoped semimetals at 300 K, it had the wrong sign in two, and missed the measured coefficients by 8 to 79 μV/K, while it gave another, Fe₂VAl, a false gap of about 1 eV. In later tests with the DFT code on ScAs and WSi₂, whose bands overlap by over 1 eV, it had the right signs, and missed their small coefficients by up to 7 μV/K. Our only test on a doped crystal whose bands overlap by over 0.1 eV in r²SCAN was Cu₃SbSe₄, which is really a semiconductor, and there it missed measured coefficients by up to 370 μV/K."}, "notes": ["BoltzTraP2 interpolated the bands from 234 k-points that symmetry leaves distinct, and misses further points near the edges by about 1 meV.", "Each mass is that of one parabolic band with as many holes and the same conductivity or Seebeck coefficient. Those are of the holes alone, and count the undoped crystal's own among them.", "The values without an axis are for grains of all orientations side by side.", "While one sign of carrier conducts, the coefficient depends on how the relaxation time changes with energy, and not on its length. The second set of values has scattering in proportion to the density of states, which in doped crystals missed measurements by more, nearly always falling short, and sometimes had the wrong sign. Among undoped semimetals it had the measured sign in CoSi, NbP, NbAs, TaAs and ScAs, but on r²SCAN's bands not in Fe₂VAl.", "Doping only moves the Fermi level in the static crystal's bands, which is crude at 10²¹ per cm³. Phonon drag and polarons are left out, and whether the crystal can be so doped or so heated isn't calculated."], "caution": "Some of these results are doubtful; see the notes after them.", "values": {"net_doping_per_cm3": [1e+18, 1e+19, 1e+20, 1e+21], "seebeck_coefficient_microvolt_per_K": {"300 K": [5, 7, 29, 13], "600 K": [-6, -5, 6, 32], "900 K": [-22, -21, -12, 34]}, "seebeck_coefficient_with_scattering_by_density_of_states_microvolt_per_K": {"300 K": [-27, -24, 4, 29], "600 K": [-54, -53, -37, 41], "900 K": [-57, -56, -48, 25]}, "seebeck_coefficient_by_axis_microvolt_per_K": {"a": {"300 K": [2, 5, 28, 13], "600 K": [-9, -8, 3, 33], "900 K": [-23, -22, -13, 35]}, "c": {"300 K": [47, 48, 55, 9], "600 K": [55, 55, 58, 19], "900 K": [-3, -1, 9, 17]}}, "conductivity_over_relaxation_time_1e18_per_ohm_m_s": {"300 K": [12, 12, 13, 25], "600 K": [17, 17, 17, 25], "900 K": [21, 21, 21, 25]}, "conductivity_over_relaxation_time_by_axis_1e18_per_ohm_m_s": {"a": {"300 K": [17, 17, 18, 35], "600 K": [25, 25, 25, 35], "900 K": [30, 30, 30, 36]}, "c": {"300 K": [2.3, 2.3, 2.5, 5.4], "600 K": [2.7, 2.7, 2.9, 4.8], "900 K": [3.2, 3.2, 3.3, 4.4]}}, "undoped_seebeck_coefficient_microvolt_per_K": {"300 K": 5, "600 K": -6, "900 K": -22}, "undoped_seebeck_coefficient_with_scattering_by_density_of_states_microvolt_per_K": {"300 K": -28, "600 K": -54, "900 K": -57}, "undoped_seebeck_coefficient_by_axis_microvolt_per_K": {"a": {"300 K": 2, "600 K": -10, "900 K": -23}, "c": {"300 K": 47, "600 K": 55, "900 K": -3}}, "undoped_conductivity_over_relaxation_time_1e18_per_ohm_m_s": {"300 K": 12, "600 K": 17, "900 K": 21}, "undoped_conductivity_over_relaxation_time_by_axis_1e18_per_ohm_m_s": {"a": {"300 K": 17, "600 K": 25, "900 K": 30}, "c": {"300 K": 2.3, "600 K": 2.7, "900 K": 3.2}}, "undoped_carriers_of_each_sign_per_cm3": {"300 K": 1.3e+20, "600 K": 2.3e+20, "900 K": 3.2e+20}, "fermi_level_below_the_valence_band_top_eV": {"300 K": [0.02, 0.02, 0.03, 0.16], "600 K": [0.01, 0.02, 0.03, 0.17], "900 K": [0.01, 0.01, 0.02, 0.17]}, "conductivity_mass_in_electron_masses": {"300 K": [0.6, 0.61, 0.62, 1.1], "600 K": [0.8, 0.81, 0.83, 1.2], "900 K": [0.99, 0.99, 1.0, 1.3]}, "seebeck_mass_in_electron_masses": {"300 K": [1.9, 1.9, 1.8, 0.47], "600 K": [1.3, 1.3, 1.3, 0.78], "900 K": [1.1, 1.1, 1.1, 0.82]}, "highest_power_factor_over_relaxation_time_1e10_W_per_m_K2_s": {"300 K": 4.2, "600 K": 2.9, "900 K": 2.9}, "doping_at_that_power_factor_per_cm3": {"300 K": 4e+20, "600 K": 7e+20, "900 K": 1e+21}, "seebeck_coefficient_at_that_power_factor_microvolt_per_K": {"300 K": 50, "600 K": 36, "900 K": 34}, "overlap_of_these_bands_eV": 0.05}, "structure": {"cell": {"a": 5.008, "c": 17.744}, "sites": [["Sr", "4c", 0, 0.5, 0], ["Sr", "4e", 0, 0, 0.1779], ["Sb", "4e", 0, 0, 0.3652]], "relaxed_in": "r²SCAN+rVV10", "starting_structure": "a calculated one from the Materials Project"}, "ground_state": {"method": "r²SCAN+rVV10", "program": "dft", "energy_above_hull_meV_per_atom": 30, "magnetic_order": "none"}, "notes_on_the_results": {"notes": ["The bands are r²SCAN's, corrected by a fit to HSE06's own levels at 72 k-points. Near the edges the fit misses a point that is left out of it by about 26 meV, on average.", "The bands have an overlap of 0.05 eV, against an overlap of 0.10 eV in r²SCAN with spin–orbit coupling. A narrow gap or an overlap can change much with the method, and these results with it.", "Within 0.3 eV of their top, the valence bands have maxima at a point near k = (0.4, 0.4, 0.9) (4 valleys). Here k is in the reciprocal axes of the conventional cell. Near the conduction band's bottom the fit misses one of HSE06's own levels by 112 meV. Valleys with a barrier of under 15 meV between them count as one.", "If the real crystal has a gap, even HSE06 may leave it too narrow or closed, since the structure was relaxed without one, which can move the bonds that set it.", "The undoped crystal's own electrons and holes change the coefficient by 10 μV/K or more up to 10²⁰ per cm³ at 300 K, up to 10²¹ at 600 K and up to 10²¹ at 900 K, and the second set's often at heavier doping and lower temperature too. Those values, of which some even have their sign reversed, hang on the overlap, and on giving electrons and holes the same relaxation time.", "The undoped values hang on the overlap, and the coefficient above all on the assumption that electrons and holes have the same relaxation time. At 300 K the two sets disagree even in its sign, so the bands alone don't settle it.", "The highest power factor is sought among the dopings of 10¹⁷ to 10²¹ per cm³ that give the coefficient the carriers' own sign, and leave the Fermi level within 0.5 eV of the overlap. At 900 K it is still rising at one of those limits. At 300, 600 and 900 K its coefficient is under 100 μV/K in size, so the carriers' own conduction of heat would leave a poor thermoelectric."]}, "run_times": {"this_property": ["r²SCAN single point, 2 runs (6 atoms): 7 s (75 k-points) and 12 s (392 k-points) on 4 vCPUs (AMD EPYC).", "r²SCAN single point with band energies, 3 runs (6 atoms, 243 k-points): from 12 s (bands at 30 k-points) to 24 s (bands at 129 k-points) on 4 vCPUs (AMD EPYC), summing to 50 s.", "r²SCAN single point with band energies (6 atoms, 243 k-points, bands at 282 k-points): 13 s on 16 vCPUs (AMD EPYC).", "r²SCAN+SOC single point with band energies, 7 runs (6 atoms, 243 k-points): from 12 s (bands at 8 k-points) to 33 s (bands at 135 k-points) on 16 vCPUs (AMD EPYC), summing to 2.6 min.", "Gaussian-process model of a hybrid's correction to the bands, 5 runs: 1 to 2 s each on 4 vCPUs (AMD EPYC), summing to 7 s.", "HSE06+SOC single point with band energies, 4 runs (6 atoms, 32 k-points, light settings): from 95 s to 1.8 min (both of those: bands at 15 k-points) on 16 vCPUs (AMD EPYC), summing to 6.9 min.", "BoltzTraP2, band interpolation and Boltzmann transport (6 atoms, 5 bands, 234 irreducible k-points): 8 s on 4 vCPUs (AMD EPYC).", "BoltzTraP2, band interpolation and search for valleys (6 atoms, 5 bands, 234 irreducible k-points): 7 s on 4 vCPUs (AMD EPYC).", "Together these used 2.7 vCPU-hours."]}}